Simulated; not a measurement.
{"formula": "SrMoF6", "space_group": "R-3", "property": "lattice thermal conductivity", "of": {"temperature_K": 600}, "method": {"name": "the phonons' Boltzmann equation with three-phonon, four-phonon and isotope scattering but none by spins, and wave-like tunnelling between branches, on forces from r²SCAN+U", "program": "The DFT code, phono3py 4.13 and FourPhonon 1.3, with our own scripts for the force constants", "known_error": "Our test against measurement left out runs that failed such a check."}, "notes": ["The crystal is taken as perfectly ordered, and any mixing of its elements on one kind of site, as in a solid solution, would usually lower the conductivity, and greatly if their masses differ widely.", "The forces are those of the ferromagnetic state that was calculated, at 0 K. Heat that the spins carry is left out, and so is their scattering of phonons. That scattering would lower the lattice's part, above all where the spins are disordered. In our test at 300 K, MnF₂, MnO and MnTe, and NiO and Fe₂O₃ with a U, came out at 0.7 to 1.4 times their measured conductivities, but Cr₂O₃ at 3.4 times.", "Wavevectors q are in the reciprocal axes of the conventional cell.", "The remaining notes are on the crystal's structure and ground state.", "The gap in r²SCAN+U may be too narrow, but a U on Mo or W can also open a gap in a crystal that is really a metal.", "r²SCAN+U can choose the wrong magnetic order, or give one to a crystal that really has none."], "caution": "Some of these results are doubtful; see the notes after them.", "structure": {"cell": {"a": 5.499, "c": 15.843}, "sites": [["Sr", "3a", 0, 0, 0], ["Mo", "3b", 0, 0, 0.5], ["F", "18f", 0.043, 0.3871, 0.2415]], "relaxed_in": "r²SCAN+U (U = 2.7 eV on Mo)", "starting_structure": "a guess, made by putting other elements into another crystal's structure, and relaxing or resizing it with learned potentials"}, "values": {"conductivity_W_per_m_K": null}, "ground_state": {"method": "r²SCAN+U", "program": "dft", "energy_above_hull_meV_per_atom": 6, "magnetic_order": "ferromagnetic", "kind_of_order_is_decided_in_this_method": false}, "notes_on_the_results": {"notes": ["Those differ slightly, which adds to the error of any difference between the runs, and can by itself fail a check.", "The conductivity isn't settled, since the fitted force constants miss the cubic forces by 36.6%, where the limit is 25%. That is a failure of the fit, which in a magnet or a metal can come of the electrons changing their state as the atoms move.", "In displacements as large as thermal motion's at 600 K the cubic forces are 34.7% of the harmonic ones, and we trust force constants of the lattice at rest only up to 30%. Its phonons' widths are on average 48.6% of their frequencies, counting none as over 100%, where we trust this perturbation theory only up to 8%. Without four-phonon scattering, whose calculated rates are unsure once they are so high, the mean width would be 28.0%. The solution itself came to 0.95 W/(m K), as a mean over directions. That and the figures below may be far off, and count as no values. In our tests, crystals that were too anharmonic mostly came out at 0.4 to 0.9 times their measured conductivities, but CuI at 4 times. The force constants were fitted to the forces in 170 randomly displaced supercells, with Born charges found by perturbation theory with PBEsol+U, on the crystal as relaxed in that, with a U of 4.38 eV on Mo.", "By direction, the solution came to 0.93 W/(m K) in the plane of a and b, and 0.98 along c.", "The heat capacity is 2.30 MJ/(m³ K). In displacements as large as classical thermal motion's, the cubic forces are 35% of the harmonic ones. The strongest bonds set that figure, which says little of a loosely held atom. Over all the modes, most of which carry little heat, the phonons' widths are on average 48.6% of their frequencies, and would be 28.0% without four-phonon scattering. Four-phonon collisions make 52% of the scattering of those that carry the heat.", "Half of the heat is carried by phonons below 115 cm⁻¹, and nine tenths below 564, in a spectrum that reaches 650 and whose widest gap runs from 428 to 501. Half is carried by free paths of over 0.13 nm, in modes that hold 9.6% of the heat capacity. Half is carried by phonons that are faster than 1.7 km/s, and half by those that live longer than 0.09 ps. These medians follow whichever modes still carry the heat, so more scattering can raise them.", "By frequency, in steps of 100 cm⁻¹ from zero, the shares of the heat are 46, 19, 13, 6, 2 and 11%, with 3% above 600. By branch, counted from the lowest at each wavevector, the first 6 carry 12, 17, 9, 2, 2 and 8%, and the other 18 together 50%.", "These are the 8 modes with the largest shares of the heat on this mesh of 1,089 wavevectors, each with its number of equivalent wavevectors, its frequency, speed and lifetime, and their joint share: branch 2 at q = (1/11, 0, 0), ×6, 11 cm⁻¹, 2.4 km/s, 0.92 ps, 2.1%; branch 3 at q = (1/11, 0, 0), ×6, 17 cm⁻¹, 2.8 km/s, 0.59 ps, 1.8%; branch 2 at q = (0, 1/11, 1/3), ×6, 14 cm⁻¹, 2.5 km/s, 0.70 ps, 1.7%; branch 3 at q = (0, 0, 1/3), ×2, 18 cm⁻¹, 2.7 km/s, 0.96 ps, 1.1%; branch 3 at q = (1/11, 0, 1/3), ×6, 26 cm⁻¹, 3.0 km/s, 0.29 ps, 1.0%; branch 2 at q = (2/11, −1/11, 1/3), ×6, 25 cm⁻¹, 2.9 km/s, 0.33 ps, 0.8%; branch 2 at q = (1/11, 0, 1/3), ×6, 21 cm⁻¹, 2.9 km/s, 0.20 ps, 0.6%; branch 2 at q = (0, 2/11, 2/3), ×6, 29 cm⁻¹, 2.5 km/s, 0.33 ps, 0.5%. The modes nearest Γ also stand for the longer waves that the mesh misses, so their shares, and those of the lowest frequencies, depend on the mesh. The four-phonon rates are sampled at random, so the lifetime and share of a mode that is scattered mostly that way can be far off.", "It would be 12% higher without four-phonon scattering, the same with one isotope of each element, and the same by relaxation times, which treat every collision as resisting the flow. Tunnelling between modes gives 92% of it, or 0.87 W/(m K), which is left out of the shares of the heat above. In grains of 100 nm, whose walls scatter every phonon, it is 0.95 W/(m K), or 100% as much. That includes 0.87 W/(m K) of tunnelling, which was calculated again with the walls' scattering added to the modes' widths. Of the heat in those grains, tunnelling aside, half is carried below 115 cm⁻¹ and nine tenths below 564, and the lowest three branches carry 38%. With tunnelling, the conductivity within such a grain is 0.93 W/(m K) along a, 0.93 along b and 0.98 along c. Tunnelling isn't calculated again for the mean values without four-phonon scattering and with one isotope of each element, but is held at 0.87 W/(m K).", "By the fitted force constants, the lowest optical mode at Γ is 85 cm⁻¹, with 100% of its kinetic energy on F; and the lowest mode of the waves that double the cell, at q = (0, 1/2, 1), is 16 cm⁻¹, moving the atoms mostly perpendicular to c, with 37% of its kinetic energy on F, 33% on Mo and 30% on Sr. Under 40 cm⁻¹ the fit can be off by tens of cm⁻¹, and can hide a weak instability. A mode can be low because its atoms are heavy, so these shares needn't show which atom is held most loosely.", "At 600 K its phonons are strongly damped. Heat then also shifts their frequencies, which is left out, and can change the value by a third or more.", "Its harmonic spectrum, by frozen waves, leaves it unsettled whether any mode is imaginary. The lowest came out at 13i cm⁻¹ at q = (1/3, 1/3, 0).", "The remaining notes are on the crystal's structure and ground state.", "The crystal lies 6 meV per atom above another structure of this formula, one built by analogy with a form of SrCrF₆, in space group C2/m.", "The magnetic order is undecided, since the lowest states are too close to rank with confidence.", "The gap depends on the order: in r²SCAN+U and on the same k-points, another state, with opposed spins and no net moment, has a gap that is 0.08 eV wider."]}, "run_times": {"this_property": ["Drawing of randomly displaced supercells: 1 s on 4 vCPUs (AMD EPYC).", "r²SCAN+U single point, 145 runs (spin-polarised): from 18 s (24 atoms, 18 k-points) to 2.3 min (40 atoms, 12 k-points) on 16 vCPUs (AMD EPYC), summing to 97 min.", "r²SCAN+U single point, 28 runs (24 atoms, 12 k-points, spin-polarised): 39 s to 1.9 min each on 4 vCPUs (AMD EPYC), summing to 26 min.", "r²SCAN+U single point (40 atoms, 12 k-points, spin-polarised): 10 min on 16 vCPUs (AMD EPYC).", "PBEsol+U single point, 4 runs (8 atoms, spin-polarised): from 5 s to 6 s (both of those: 3×3×3 k-mesh, light settings) on 4 vCPUs (AMD EPYC), summing to 23 s.", "PBEsol+U search for the lowest filling of the orbitals, 2 runs (8 atoms, spin-polarised, light settings): 4 s (16 k-points) and 17 s (25 k-points) on 4 vCPUs (AMD EPYC).", "PBEsol+U relaxation, 2 runs (8 atoms, spin-polarised): 19 s (81 k-points, 10 steps) and 34 s (4×4×4 k-mesh, 12 steps) on 4 vCPUs (AMD EPYC).", "PBEsol+U relaxation (8 atoms, 6×6×6 k-mesh, spin-polarised, 2 steps): 11 s on 16 vCPUs (AMD EPYC).", "PBEsol+U single point with band energies, 2 runs (8 atoms, 6×6×6 k-mesh, spin-polarised): 18 s (bands at 40 k-points) and 19 s (bands at 80 k-points) on 4 vCPUs (AMD EPYC).", "PBEsol+U DFPT permittivity and Born charges with their ground state (8 atoms, 98 k-points, further k-points of its own for the field's response, spin-polarised): 27 s on 16 vCPUs (AMD EPYC).", "phono3py and FourPhonon, phonon Boltzmann transport with three-phonon scattering and randomly sampled four-phonon processes, after a fit of force constants to given forces (8 atoms, 1,089 three-phonon q-points): 3.4 min on 16 vCPUs (AMD EPYC).", "Together these used 32 vCPU-hours."]}}